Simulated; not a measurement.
{"formula": "Ra2MnNbO6", "space_group": "I4/mmm", "property": "refractive index and optical absorption", "method": {"name": "r²SCAN+U by independent particles, moved to HSE06's gap, without excitons, local fields, phonons or spin–orbit coupling", "program": "dft", "known_error": "We have no test on magnets, and in our tests on 54 other crystals with direct gaps over 1.2 eV, it missed the refractive index measured below the gap by 3% on average."}, "notes": ["In a magnet one shift for all transitions is crude, and those within an ion's own shell, which colour many such crystals, are missing.", "The onsets share the error of HSE06's gap. In our tests on 44 magnetic insulators of 3d metals, HSE06 missed the measured gap, mostly an edge of absorption, by 0.7 eV on average, and was usually too wide.", "The remaining notes are on the crystal's structure and ground state.", "Nearly all the compounds of Ra from which the hull is built are copies of like elements' compounds, so a missing competing phase is likelier than usual.", "In our tests on oxides, the gap in r²SCAN with a U missed measured ones by 0.5 eV on average, and was about as often too wide as too narrow.", "r²SCAN+U can choose the wrong magnetic order, or give one to a crystal that really has none."], "caution": "Some of these results are doubtful; see the notes after them.", "values": {"refractive_index_at_long_wavelengths": 2.2, "electronic_permittivity": 4.85, "refractive_index_at_589_nm": 2.28, "refractive_index_at_589_nm_by_polarisation": {"across c": 2.34, "along c": 2.17}, "birefringence_at_long_wavelengths": 0.122, "birefringence_at_589_nm": 0.164, "abbe_number": 18, "onset_of_direct_absorption_at_1_per_μm_eV": 2.98, "onset_above_band_gap_eV": 0.31, "onset_of_direct_absorption_at_10_per_μm_eV": 4.16, "direct_absorption_at_589_nm_per_μm": 0, "efficiency_of_an_ideal_solar_cell_0.5_μm_thick_by_direct_absorption_percent": 4.3}, "structure": {"cell": {"a": 5.645, "c": 8.876}, "sites": [["Ra", "4d", 0, 0.5, 0.25], ["Mn", "2a", 0, 0, 0], ["Nb", "2b", 0, 0, 0.5], ["O", "4e", 0, 0, 0.2788], ["O", "8h", 0.245, 0.245, 0]], "relaxed_in": "r²SCAN+U (U = 1.7 eV on Mn)", "starting_structure": "a guess, made by putting other elements into another crystal's structure, with its cell estimated from like compounds, by learned potentials and a fit to DFT's volumes"}, "ground_state": {"method": "r²SCAN+U", "program": "dft", "energy_above_hull_meV_per_atom": 29, "magnetic_order": "antiferromagnetic"}, "notes_on_the_results": {"notes": ["Every transition is moved up by 1.33 eV, which makes the least direct gap 2.90 eV, as in HSE06. The band gap in HSE06 is 2.67 eV, and without phonons nothing is absorbed between the two.", "The transition across r²SCAN+U's least direct gap is forbidden or nearly so: its Kane energy 2|p|²/m is under 0.01 eV. The first transition at that point whose mean Kane energy is 1 eV or more lies 0.36 eV higher.", "Some polarisation reaches 1 per μm at 2.95 eV, and at 4.77 eV all of them do, a spread of 1.82 eV. By axis, it is first reached at 2.95 eV across c and 4.77 eV along c.", "Up to 10 eV, the mean ε₂, smoothed by 0.1 eV, has peaks of 1.3 at 4.4 eV and 8.3 at 6.0 eV.", "Sunlight (AM1.5G) offers 4.3 mA/cm² above the band gap of 2.67 eV, of which a film 500 nm thick on a mirror, with no reflection at its front, absorbs 2.0 by direct transitions. With only the radiative loss of a perfect absorber with that gap, a film's efficiency would be 4.3%.", "The order of its spins splits polarisations that the given structure makes alike, so the spread of the onsets is unsure, and the birefringence may owe something to that order.", "The remaining notes are on the crystal's structure and ground state.", "In rougher runs, whose k-points may differ, another magnetic order lies only 1.0 meV per Mn above the one that is given, and has a gap in r²SCAN+U that is about 0.7 eV wider."]}, "run_times": {"this_property": ["HSE06 single point with band energies (20 atoms, 3×3×3 k-mesh, bands at 3 k-points, spin-polarised): 40 s on 32 vCPUs (Intel Xeon).", "r²SCAN+U single point with independent-particle optics, 2 runs (20 atoms, 216 k-points, spin-polarised): 40 s (1 k-point for the optics, 69 empty bands) and 21 min (101 empty bands, k·p interpolation between the k-points) on 16 vCPUs (Intel Xeon).", "Together these used 6.2 vCPU-hours."]}}